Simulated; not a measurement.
{"formula": "Pd8Ga2Si", "space_group": "C2/m", "property": "orbital make-up of the electronic states", "method": {"name": "r²SCAN, with Löwdin's projections of the states", "program": "our DFT code", "known_error": "In our tests on 61 crystals, our DFT code and VASP agreed within 0.05 eV on a centre and 1 point on a share nine times in ten, but another choice of orbitals often changes a share by 10 to 60% of itself, and typically moves a centre by 0.1 eV, or by 0.3 for an early metal's d and 0.7 for a metal's p."}, "notes": ["Our DFT code projects the states on free atoms' orbitals, made orthogonal by Löwdin's method, and our own script averages over energy, so counts and shares are approximate.", "A shell's centre is the mean energy of the middle 80% of its filled states, over all its element's atoms, and its marks are the means around their 10% and 90% points. Its count includes its share of the bonds, so a formally empty shell has one too.", "Energies are from the Fermi level, and states are counted down to −12 eV, or −17 for Ga 4s, Ga 4p and Si 3p. A shell may have gaps between its marks, so its centre is a mean and needn't be a level. Weight in a distant band can pull a mark far out, and the centre too.", "Densities of states are of both spins, and are converged to about 5%, except beside narrow peaks and in dips. Those at the Fermi level are averaged over about 0.1 eV, so beside a steep edge they take in its tail.", "The rest of the states lies in shells that aren't named, such as most elements' outer s, or in no orbital, as between the atoms. Most metals' empty p shells aren't projected on, so their neighbours' counts and shares take in part of that weight."], "structure": {"cell": {"a": 15.399, "b": 4.046, "c": 5.474, "beta": 105.88}, "sites": [["Pd", "4i", 0.0986, 0, 0.433], ["Pd", "4i", 0.151, 0, 0.9694], ["Pd", "4i", 0.2854, 0, 0.6933], ["Pd", "4i", 0.4773, 0, 0.2337], ["Ga", "4i", 0.3182, 0, 0.2755], ["Si", "2a", 0, 0, 0]], "relaxed_in": "r²SCAN", "starting_structure": "a calculated one from the Alexandria database"}, "values": {"filled_shells": {"Pd 4d": {"electrons_per_atom": 9.3, "centre_eV": -2.91, "lower_mark_eV": -4.9, "upper_mark_eV": -1.1}, "Ga 4s": {"electrons_per_atom": 1.2, "centre_eV": -7.03, "lower_mark_eV": -8.5, "upper_mark_eV": -1.5}, "Ga 4p": {"electrons_per_atom": 2.0, "centre_eV": -3.77, "lower_mark_eV": -5.8, "upper_mark_eV": -0.8}, "Si 3p": {"electrons_per_atom": 2.6, "centre_eV": -4.38, "lower_mark_eV": -5.8, "upper_mark_eV": -0.9}}, "states_at_the_fermi_level_per_eV_per_atom": 0.32, "mean_states_per_eV_per_atom_in_ranges_from_the_fermi_level": {"−1.5 to 0 eV": 0.93, "−0.3 to 0 eV": 0.38, "0 to 0.3 eV": 0.29, "0 to 1.5 eV": 0.27}, "shares_at_the_fermi_level_percent": {"Pd 4d": 51, "Ga 4p": 19, "Si 3p": 10, "Ga 4s": 4, "the rest": 16}, "states_at_the_fermi_level_per_eV_per_atom_of_its_element": {"Pd 4d": 0.23, "Ga 4s": 0.079, "Ga 4p": 0.33, "Si 3p": 0.35}}, "ground_state": {"method": "r²SCAN", "program": "our DFT code", "energy_above_hull_meV_per_atom": 36, "magnetic_order": "none"}, "notes_on_the_results": {"notes": ["Within 1.5 eV of the Fermi level the density of states, per eV and atom and averaged over about 0.1 eV, is highest (1.67) at −1.35 eV. Within 1.5 eV of the Fermi level it is lowest (0.22) at +1.35 eV."]}, "run_times": {"this_property": ["Our DFT code, r²SCAN single point with density of states (11 atoms, 567 k-points, 3,757-point k-mesh for the density of states): 2.6 min on 16 vCPUs (Intel Xeon)."]}}